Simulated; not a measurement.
{"formula": "PaCo3P", "space_group": "I4mm", "property": "relaxed structure and formation energy", "method": {"name": "r²SCAN", "program": "dft", "known_error": "On compounds of Pa to Cm in our tests, with or without rVV10, it missed over 50 measured formation enthalpies by 0.07 to 0.08 eV per atom and 147 volumes by 2.2% on average. Its competing phases and elements may have used any of our builds. Put on one zero, their energies agreed within 0.13 meV per atom in nine of ten, but about one magnetic run in fifty ended in another state."}, "notes": ["A learned potential took the relaxation's first steps, and DFT finished it. No distortion of lower symmetry was looked for, except any that an order of spins or orbitals brings, so the crystal may be unstable against one.", "The values with spin–orbit coupling rest on a further run, with no atom moved. All the others leave it out. With Pa to Cm we haven't tested the coupling's effect on the formation energy against measurement, and it can differ much between functionals and between programs.", "The hull is built from a list of measured and predicted phases of these elements, in the same method. Most of those were relaxed by a learned potential and then loosely by DFT, which in a few left the potential's cell as it was.", "In our tests the cohesive energies of 22 transition metals missed by 0.4 eV per atom on average, and a compound carries its elements' errors in proportion.", "In our tests the cohesive energies of Th to Cm missed by up to 1 eV per atom.", "The states at the Fermi level are averaged over about 0.1 eV.", "A label such as Co1 counts that element's sites, in the structure's order.", "Our list of phases has no other structure of this formula, so none was compared.", "Few compounds of Pa have been made, so a missing competing phase is likelier than usual.", "r²SCAN puts the magnetic metals Cr, Fe and Co too low in energy beside many of their compounds, so one that has been made can seem unstable, most of all where that element is among its competing phases. In our tests, the formation energies of CoSb, Co₂P, Zr₂Co, HfCo₂, FeGe, FeSi and Cr₃Si lay about 0.1 to 0.2 eV per atom above measured ones, but those of Pt's alloys with Cr or Fe (CrPt₃, FePt, FePt₃ and Fe₃Pt) lay about as far below.", "Protactinium has no stable isotope, so this crystal is radioactive.", "DFT can miss strong correlation in the 5f bands of protactinium, so the real states at the Fermi level may be quite different."], "caution": "Some of these results are doubtful; see the notes after them.", "structure": {"cell": {"a": 3.748, "c": 9.618}, "sites": [["Pa", "2a", 0, 0, 0], ["Co", "2a", 0, 0, 0.4151], ["Co", "4b", 0, 0.5, 0.2594], ["P", "2a", 0, 0, 0.6423]], "relaxed_in": "r²SCAN", "before_relaxation": {"source": "a calculated one from the Alexandria database", "space_group": "I4mm", "cell": {"a": 3.771, "c": 9.707}, "sites": [["Pa", "2a", 0, 0, 0], ["Co", "2a", 0, 0, 0.4151], ["Co", "4b", 0, 0.5, 0.2584], ["P", "2a", 0, 0, 0.6412]]}}, "values": {"formation_energy_eV_per_atom": -0.551, "energy_above_hull_meV_per_atom": 101, "cohesive_energy_eV_per_atom": 5.34, "band_gap_eV": 0.0, "states_at_fermi_level_per_eV_per_atom": 0.53, "unenhanced_sommerfeld_coefficient_mJ_per_K2_per_mol_of_atoms": 1.25, "density_g_per_cm3": 10.79, "volume_Å3_per_atom": 13.51, "magnetic_order": "none", "formation_energy_with_spin_orbit_eV_per_atom": -0.573, "band_gap_with_spin_orbit_eV": 0.0, "states_at_fermi_level_with_spin_orbit_per_eV_per_atom": 0.54, "dimensions_of_bonding": 3, "is_polar": true, "nearest_neighbours_Å": {"Co–P": 2.19, "Pa–Co": 2.77}, "neighbours": {"Pa": "12 Co (4 at 2.77, 4 at 2.98 and 4 at 3.12 Å) and 4 P at 2.98 Å [1 more P at 3.44 Å]", "Co1": "1 P at 2.19 Å, 4 Co at 2.40 Å and 4 Pa at 2.77 Å", "Co2": "2 P at 2.19 Å, 6 Co (2 at 2.40 and 4 at 2.65 Å) and 4 Pa (2 at 2.98 and 2 at 3.12 Å)", "P": "5 Co at 2.19 Å and 4 Pa at 2.98 Å"}, "shortest_distances_of_other_pairs_Å": {"Pa–Pa": 3.75}, "lowest_mixture_of_other_formulas": [{"formula": "PaCoP", "space_group": "P-3m1", "share_of_atoms": 0.6, "formation_energy_eV_per_atom": -1.087, "structure_is_from": "OQMD"}, {"formula": "Co", "share_of_atoms": 0.4}], "energy_above_that_mixture_meV_per_atom": 101}, "notes_on_the_results": {"notes": ["Through its 4 P, Pa shares edges with 4 Pa, and corners with 4 Pa (Pa–P–Pa 125°). That count leaves out Co.", "The formation energy is relative to tetragonal Pa, ferromagnetic fcc Co (lower in r²SCAN than its usual form) and black P (measured enthalpies usually start from red P or else from white P, which lies higher).", "The relaxed crystal is itself among the listed phases, one from Alexandria.", "No state is clearly lower than this one, of those found from eight collinear starts."]}, "run_times": {"relaxation_and_ground_state": ["The learned potential PET-OMat, first guess at the structure, which DFT may not use (5 atoms): 7 s on 4 vCPUs (Intel Xeon).", "r²SCAN single point, 14 runs: from 7 s (5 atoms, 784 k-points, light settings) to 60 s (10 atoms, 392 k-points, spin-polarised, light settings) on 4 vCPUs (Intel Xeon), summing to 6.2 min.", "r²SCAN single point, 6 runs (spin-polarised): from 25 s (10 atoms, 400 k-points, light settings) to 2.1 min (20 atoms, 256 k-points, light settings) on 16 vCPUs (Intel Xeon), summing to 5.1 min.", "r²SCAN relaxation (5 atoms, 576 k-points, 6 steps): 13 s on 4 vCPUs (Intel Xeon).", "r²SCAN single point with band energies (5 atoms, 800 k-points, bands at 284 k-points): 23 s on 4 vCPUs (Intel Xeon).", "r²SCAN single point with density of states (5 atoms, 256 k-points, 2,048-point k-mesh for the density of states): 22 s on 4 vCPUs (Intel Xeon).", "r²SCAN+SOC single point with density of states (5 atoms, 256 k-points, 2,048-point k-mesh for the density of states): 29 s on 16 vCPUs (Intel Xeon).", "Together these used 2.0 vCPU-hours."]}}